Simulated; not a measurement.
{"formula": "ZnIn2S4", "space_group": "P-3m1", "property": "refractive index and optical absorption", "method": {"name": "r²SCAN+rVV10 by independent particles, moved to HSE06's gap, without excitons, local fields, phonons or spin–orbit coupling", "program": "dft", "known_error": "In our tests on 54 crystals with direct gaps over 1.2 eV, it missed the refractive index measured below the gap by 3% on average, while Abbe numbers were about a quarter too high, and absorption near the edge was often only half the measured."}, "notes": ["Local fields would lower the index and the absorption most for light polarised perpendicular to its layers. In our tests on four layered semiconductors, that index less the one within the layers was 0.2 to 0.6 too high, so a large birefringence may be half the real one, and a small one many times too small or of the wrong sign.", "The onsets share the error of HSE06's gap. In our tests on 150 semiconductors to which it gave 1 to 4 eV, HSE06 missed the measured gap by 0.3 eV on average, and was up to about 1 eV too narrow in ionic ones.", "The remaining notes are on the crystal's structure and ground state.", "A real form can lie above another if it is made at high pressure or temperature. DFT can also misrank two forms, as r²SCAN puts rutile above anatase, and hcp Co above bcc."], "caution": "Some of these results are doubtful; see the notes after them.", "structure": {"cell": {"a": 3.883, "c": 24.776}, "sites": [["Zn", "2d", "1/3", "2/3", 0.0421], ["In", "2c", 0, 0, 0.2316], ["In", "2d", "1/3", "2/3", 0.6068], ["S", "2d", "1/3", "2/3", 0.1835], ["S", "2d", "1/3", "2/3", 0.4388], ["S", "2d", "1/3", "2/3", 0.703], ["S", "2d", "1/3", "2/3", 0.9384]], "relaxed_in": "r²SCAN+rVV10", "starting_structure": "a measured one from the Crystallography Open Database"}, "values": {"refractive_index_at_long_wavelengths": 2.5, "electronic_permittivity": 6.25, "refractive_index_at_589_nm": 2.61, "refractive_index_at_589_nm_by_polarisation": {"across c": 2.59, "along c": 2.66}, "birefringence_at_long_wavelengths": 0.152, "birefringence_at_589_nm": 0.074, "abbe_number": null, "onset_of_direct_absorption_at_1_per_μm_eV": 1.23, "onset_above_band_gap_eV": 0.22, "onset_of_direct_absorption_at_10_per_μm_eV": 3.18, "direct_absorption_at_589_nm_per_μm": 1.3, "efficiency_of_an_ideal_solar_cell_0.5_μm_thick_by_direct_absorption_percent": 21.4}, "measured": ["Measured on ZnIn2S4 (layered): electronic permittivity 6 (in the basal plane, 300 K, infrared).", "Measured on ZnIn2S4 (phase not stated): electronic permittivity 6 (in the basal plane, 300 K, uniaxial (non-spinel) modification, infrared).", "Measured on ZnIn2S4 (R3m): refractive index 2.5 (single crystal, at 480 nm, interference fringes at 10 micrometre wavelength)."], "ground_state": {"method": "r²SCAN+rVV10", "program": "dft", "energy_above_hull_meV_per_atom": 83, "magnetic_order": "none"}, "notes_on_the_results": {"notes": ["Every transition is moved up by 0.52 eV, which makes the least direct gap 1.05 eV, as in HSE06. The band gap in HSE06 is 1.00 eV, and without phonons nothing is absorbed between the two.", "The transition across r²SCAN+rVV10's least direct gap, at Γ, is weak: its Kane energy 2|p|²/m is 0.16 eV, as a mean over polarisations (0.24 across c and 0.00 along c). That is summed over the 2 transitions within about 0.03 eV of the lowest. The first transition at that point whose mean Kane energy is 1 eV or more lies 0.17 eV higher.", "Some polarisation reaches 1 per μm at 1.21 eV, and at 1.44 eV all of them do, a spread of 0.24 eV. By axis, it is first reached at 1.44 eV across c and 1.21 eV along c.", "Up to 8 eV, the mean ε₂, smoothed, has peaks of 0.75 at 1.4 eV, 7.9 at 5.7 eV, 11 at 6.5 eV and 9.5 at 7.2 eV.", "Light of 589 nm lies above the direct gap, so the index there is the real part of a complex one, which we haven't tested and which can change fast with the wavelength. The mean index rises by 0.1632 from 656 to 486 nm, for an Abbe number of 9.9, which doesn't count, since the crystal absorbs at or near those wavelengths.", "Sunlight (AM1.5G) offers 47.9 mA/cm² above the band gap of 1.00 eV, of which a film 500 nm thick on a mirror, with no reflection at its front, absorbs 33.0. With only the radiative loss of a perfect absorber with that gap, a film's efficiency would be 21.4%.", "The remaining notes are on the crystal's structure and ground state.", "The crystal's relaxation moved far from the starting structure.", "The crystal lies 83 meV per atom above another structure of this formula, one from the Materials Project in space group Fd-3m.", "At its size, the gap in r²SCAN+rVV10 is typically 20 to 40% too narrow, by our tests, and can be under half the real one."]}, "run_times": {"this_property": ["HSE06 single point with band energies (14 atoms, 98 k-points, bands at 1 k-point): 59 s on 16 vCPUs (AMD EPYC).", "r²SCAN+rVV10 single point with independent-particle optics, 2 runs (14 atoms, 144 k-points): 28 s (1 k-point for the optics, 21 empty bands) and 5.9 min (61 empty bands) on 4 vCPUs (AMD EPYC).", "Together these used 41 vCPU-minutes."]}}